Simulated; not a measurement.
{"formula": "Ba3InAs3", "space_group": "Pnma", "property": "effective masses", "method": {"name": "r²SCAN+rVV10 without spin–orbit coupling or phonons, as the bare bands' conductivity masses, averaged over each edge's carriers at 300 K", "program": "The DFT code and BoltzTraP2 26.3.1", "known_error": "In our tests against HSE06 with spin–orbit coupling, r²SCAN's mean masses were 8% off for the electrons of 12 semiconductors and 13% off for the holes of nine, which were mostly too light."}, "notes": ["A carrier's mass is the harmonic mean over directions.", "The distance to the next band is the least at one k-point, among the states within 0.1 eV of the edge.", "Spin–orbit coupling on its heavy atoms can change the masses markedly."], "caution": "The crystal's structure or ground state is in some doubt; see the notes after the results.", "values": {"electron_mass_mₑ": 0.42, "electron_masses_by_direction_mₑ": {"along b": 0.17, "along a": 1.3, "along c": 1.6}, "electron_density_of_states_mass_mₑ": 0.68, "effective_density_of_conduction_states_at_300_K_per_cm3": 1.4e+19, "conduction_bottom_at": "Γ", "distance_to_the_next_conduction_band_eV": 0.02, "hole_mass_mₑ": 0.81, "hole_masses_by_direction_mₑ": {"along b": 0.39, "along c": 1.2, "along a": 3.1}, "hole_density_of_states_mass_mₑ": 1.1, "effective_density_of_valence_states_at_300_K_per_cm3": 2.8e+19, "valence_top_at": "Γ", "distance_to_the_next_valence_band_eV": 0.0}, "structure": {"cell": {"a": 13.985, "b": 4.617, "c": 14.43}, "sites": [["Ba", "4c", 0.0805, 0.25, 0.108], ["Ba", "4c", 0.2773, 0.25, 0.3001], ["Ba", "4c", 0.3641, 0.25, 0.0012], ["In", "4c", 0.0548, 0.25, 0.7031], ["As", "4c", 0.042, 0.25, 0.3507], ["As", "4c", 0.087, 0.25, 0.8853], ["As", "4c", 0.2336, 0.25, 0.628]], "relaxed_in": "r²SCAN+rVV10", "starting_structure": "a measured one from the Crystallography Open Database"}, "ground_state": {"method": "r²SCAN+rVV10", "program": "dft", "energy_above_hull_meV_per_atom": 0, "magnetic_order": "none"}, "notes_on_the_results": {"notes": ["The remaining notes are on the crystal's structure and ground state.", "An estimate puts this formula's other structure higher. It rests on a stored DFT result in the DFT code's r²SCAN, shifted by a fit to the scale of the DFT code's r²SCAN+rVV10. Only the shift depends on a structure that a learned potential relaxed.", "At its size, the gap in r²SCAN+rVV10 is typically 20 to 40% too narrow, by our tests, and can be under half the real one."]}, "run_times": {"this_property": ["r²SCAN+rVV10 single point with band energies, 6 runs (28 atoms, 32 k-points): from 28 s (bands at 20 k-points) to 2.5 min (bands at 320 k-points) on 16 vCPUs (AMD EPYC), summing to 9.1 min.", "BoltzTraP2, band interpolation and Boltzmann transport (28 atoms, 12 bands, 561 irreducible k-points): 13 s on 4 vCPUs (AMD EPYC).", "Together these used 2.4 vCPU-hours."]}}